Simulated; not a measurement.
{"formula": "YScIr", "space_group": "C2/m", "property": "electric field gradients and quadrupole couplings", "method": {"name": "r²SCAN", "program": "dft", "known_error": "These runs use's own PAW data, which differ from the ground state's."}, "notes": ["The gradients are for atoms at rest. Vzz is the tensor's principal value of largest size. A coupling is the size of eQVzz/h, for the isotope's tabulated quadrupole moment Q (Stone, IAEA, INDC(NDS)-0833, 2021).", "Spin–orbit coupling is left out, which can move the gradients at and beside Ir. In our tests it moved some heavy elements' by next to nothing, and Bi's in Bi₂Se₃ by over half."], "caution": "Some of these results are doubtful; see the notes after them.", "values": {"sites": {"Y": {"Vzz_1e21_V_per_m2": -3.17, "asymmetry": 0.79}, "Sc": {"Vzz_1e21_V_per_m2": -1.54, "asymmetry": 0.61, "isotope": "45Sc", "quadrupole_coupling_size_MHz": 8.17, "highest_NQR_line_MHz": 1.68}, "Ir": {"Vzz_1e21_V_per_m2": 9.52, "asymmetry": 0.56, "Vzz_axis": "at 84° to its shortest bond (to Sc)", "isotope": "191Ir", "quadrupole_coupling_size_MHz": 188, "highest_NQR_line_MHz": 98.8}}}, "structure": {"cell": {"a": 6.252, "b": 6.078, "c": 7.177, "beta": 95.13}, "sites": [["Y", "4i", 0.235, 0, 0.3674], ["Sc", "4g", 0, 0.2551, 0], ["Ir", "4i", 0.2129, 0, 0.7732]], "relaxed_in": "r²SCAN", "starting_structure": "a calculated one from the Alexandria database"}, "ground_state": {"method": "r²SCAN", "program": "dft", "energy_above_hull_meV_per_atom": 82, "magnetic_order": "none"}, "notes_on_the_results": {"notes": ["By Löwdin's projections in the DFT code, Ir's d orbitals hold 8.20 electrons, and dxy + dx²−y² − (dxz + dyz)/2 − dz² is +0.01, with z along the axis of Vzz. These counts move charge from anions to cations, so they compare only between sites with like neighbours, and to about 0.03 electron. A positive imbalance makes Vzz more positive, but uneven p orbitals, which aren't counted, often outweigh it.", "The gradient at Ir is less sure than the known error says.", "At Y and Sc, a coarser mesh of k-points may change the gradient by up to a quarter, or by 0.04 × 10²¹ V/m² where it is small.", "The remaining notes are on the crystal's structure and ground state.", "The crystal lies 82 meV per atom above another structure of this formula, one built by analogy with a form of CeIrAl, in space group Pnma."]}, "run_times": {"this_property": ["r²SCAN single point with electric field gradients (6 atoms, 3,136 k-points): 1.9 min on 4 vCPUs (Intel Xeon).", "r²SCAN single point with electric field gradients on a coarser k-mesh as a check (6 atoms, 1,452 k-points): 98 s on 4 vCPUs (Intel Xeon).", "r²SCAN single point (6 atoms, 640 k-points): 36 s on 4 vCPUs (Intel Xeon).", "Together these used 17 vCPU-minutes."]}}